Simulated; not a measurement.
{"formula": "Sr3Rh4As4", "space_group": "Pmmm", "property": "plasma frequency and Fermi velocity", "method": {"name": "r²SCAN", "program": "The DFT code and BoltzTraP2 26.3.1", "known_error": "In our tests on 28 metals, its plasma frequencies missed the measured ones by 13% in the median and were mostly too high, most of all in the magnets Fe and FeSn, at 1.7 and 2.6 times the measured."}, "notes": ["BoltzTraP2 interpolated the bands from 2736 irreducible k-points. The sums over the Fermi surface are at 300 K, without spin–orbit coupling. The plasma frequency is Drude's, unscreened. All electrons are taken to have one mean free path λ, which isn't calculated. Correlations that make electrons heavier are left out."], "values": {"plasma_frequency_eV": 3.17, "rms_fermi_velocity_1e5_m_per_s": 4.18, "resistivity_times_mean_free_path_1e-16_ohm_m2": 22.0, "lowest_plasma_frequency_eV": 2.33, "highest_plasma_frequency_eV": 4.21, "resistivity_times_mean_free_path_along_best_axis_1e-16_ohm_m2": 13.2, "resistivity_times_mean_free_path_along_worst_axis_1e-16_ohm_m2": 38.7}, "structure": {"cell": {"a": 4.188, "b": 4.305, "c": 12.649}, "sites": [["Sr", "1a", 0, 0, 0], ["Sr", "2s", 0.5, 0, 0.2994], ["Rh", "1c", 0, 0, 0.5], ["Rh", "1h", 0.5, 0.5, 0.5], ["Rh", "2r", 0, 0.5, 0.1925], ["As", "2r", 0, 0.5, 0.3853], ["As", "2t", 0.5, 0.5, 0.1047]], "relaxed_in": "r²SCAN", "starting_structure": "a calculated one from the Open Quantum Materials Database"}, "ground_state": {"method": "r²SCAN", "program": "dft", "energy_above_hull_meV_per_atom": 56, "magnetic_order": "none"}, "notes_on_the_results": {"notes": ["The plasma frequency is 4.21 eV along a, 2.64 along b and 2.33 along c, with a root mean square of 3.17. On their own k-mesh, these sums have 0.46 states per eV and atom at the Fermi level.", "The resistivity times λ is 13.2 × 10⁻¹⁶ Ω m² along a, 29.0 along b and 38.7 along c, with a harmonic mean of 22.0."]}, "run_times": {"this_property": ["r²SCAN single point with band energies, 10 runs (11 atoms, 196 k-points): from 10 s (bands at 70 k-points) to 42 s (bands at 1,368 k-points) on 16 vCPUs (AMD EPYC), summing to 4.5 min.", "BoltzTraP2, band interpolation and Boltzmann transport, 5 runs (11 atoms, 5 bands): from 3 s (70 irreducible k-points) to 52 s (2,736 irreducible k-points) on 4 vCPUs (AMD EPYC), summing to 72 s.", "Together these used 76 vCPU-minutes."]}}